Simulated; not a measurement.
{"formula": "Ca2Pt4Ge3", "space_group": "Cmce", "property": "plasma frequency and Fermi velocity", "method": {"name": "r²SCAN", "program": "The DFT code and BoltzTraP2 26.3.1", "known_error": "In our tests on 28 metals, its plasma frequencies missed the measured ones by 13% in the median and were mostly too high, most of all in the magnets Fe and FeSn, at 1.7 and 2.6 times the measured."}, "notes": ["BoltzTraP2 interpolated the bands from 1994 irreducible k-points. The sums over the Fermi surface are at 300 K, without spin–orbit coupling. The plasma frequency is Drude's, unscreened. All electrons are taken to have one mean free path λ, which isn't calculated. Correlations that make electrons heavier are left out."], "structure": {"cell": {"a": 5.734, "b": 15.266, "c": 7.364}, "sites": [["Ca", "8f", 0, 0.1016, 0.4037], ["Pt", "8e", 0.25, 0.4318, 0.25], ["Pt", "8f", 0, 0.1796, 0.02], ["Ge", "4a", 0, 0, 0], ["Ge", "8e", 0.25, 0.2629, 0.25]], "relaxed_in": "r²SCAN", "starting_structure": "a calculated one from the Alexandria database"}, "values": {"plasma_frequency_eV": 4.02, "rms_fermi_velocity_1e5_m_per_s": 4.95, "resistivity_times_mean_free_path_1e-16_ohm_m2": 16.4, "lowest_plasma_frequency_eV": 3.97, "highest_plasma_frequency_eV": 4.05, "resistivity_times_mean_free_path_along_best_axis_1e-16_ohm_m2": 15.9, "resistivity_times_mean_free_path_along_worst_axis_1e-16_ohm_m2": 16.9}, "ground_state": {"method": "r²SCAN", "program": "dft", "energy_above_hull_meV_per_atom": 49, "magnetic_order": "none"}, "notes_on_the_results": {"notes": ["The plasma frequency is 4.05 eV along a, 4.03 along b and 3.97 along c, with a root mean square of 4.02. On their own k-mesh, these sums have 0.45 states per eV and atom at the Fermi level.", "The resistivity times λ is 15.9 × 10⁻¹⁶ Ω m² along a, 16.6 along b and 16.9 along c, with a harmonic mean of 16.4."]}, "run_times": {"this_property": ["r²SCAN single point with band energies, 11 runs (18 atoms, 160 k-points): from 20 s (bands at 50 k-points) to 2.3 min (bands at 320 k-points) on 16 vCPUs, summing to 14 min.", "BoltzTraP2, band interpolation and Boltzmann transport, 5 runs (18 atoms, 8 bands): from 4 s (50 irreducible k-points) to 27 s (1,994 irreducible k-points) on 4 vCPUs (AMD EPYC), summing to 51 s.", "Together these used 3.8 vCPU-hours."]}}